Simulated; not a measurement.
{"formula": "InSn2Te4", "space_group": "I-42d", "property": "relaxed structure and formation energy", "method": {"name": "r²SCAN+rVV10", "program": "dft"}, "notes": ["A learned potential took the relaxation's first steps, and DFT finished it. No distortion of lower symmetry was looked for, except any that an order of spins or orbitals brings, so the crystal may be unstable against one.", "The values with spin–orbit coupling rest on a further run, with no atom moved. All the others leave it out.", "The hull is built from a list of measured and predicted phases of these elements, in the same method. Most of those were relaxed by a learned potential and then loosely by DFT, which in a few left the potential's cell as it was.", "The states at the Fermi level are averaged over about 0.1 eV.", "The formation energy is relative to fcc In, grey Sn and trigonal Te.", "Our list of phases has no other structure of this formula, so none was compared."], "structure": {"cell": {"a": 10.503, "c": 8.579}, "sites": [["In", "4a", 0, 0, 0], ["Sn", "8d", 0.2652, 0.25, 0.125], ["Te", "16e", 0.0383, 0.2519, 0.8799]], "relaxed_in": "r²SCAN+rVV10", "before_relaxation": {"source": "a calculated one from the Alexandria database", "space_group": "I-42d", "cell": {"a": 10.673, "c": 8.747}, "sites": [["In", "4a", 0, 0, 0], ["Sn", "8d", 0.2613, 0.25, 0.125], ["Te", "16e", 0.0387, 0.2467, 0.876]]}}, "values": {"formation_energy_eV_per_atom": -0.261, "energy_above_hull_meV_per_atom": 56, "cohesive_energy_eV_per_atom": 3.06, "band_gap_eV": 0.0, "states_at_fermi_level_per_eV_per_atom": 0.29, "unenhanced_sommerfeld_coefficient_mJ_per_K2_per_mol_of_atoms": 0.67, "density_g_per_cm3": 6.06, "volume_Å3_per_atom": 33.8, "magnetic_order": "none", "formation_energy_with_spin_orbit_eV_per_atom": -0.255, "band_gap_with_spin_orbit_eV": 0.0, "states_at_fermi_level_with_spin_orbit_per_eV_per_atom": 0.3, "dimensions_of_bonding": 3, "is_polar": false, "nearest_neighbours_Å": {"In–Te": 2.87, "Sn–Te": 3.01}, "neighbours": {"In": "4 Te at 2.87 Å [InTe₄, with angles of 97 and 138°]", "Sn": "6 Te (2 at 3.01, 2 at 3.03 and 2 at 3.18 Å) [SnTe₆ octahedron, angles 83 to 93°]", "Te": "1 In at 2.87 Å and 3 Sn (1 at 3.01, 1 at 3.03 and 1 at 3.18 Å)"}, "shortest_distances_of_other_pairs_Å": {"In–Sn": 3.98}, "lowest_mixture_of_other_formulas": [{"formula": "Sn4Te5", "space_group": "P-3m1", "share_of_atoms": 0.643, "formation_energy_eV_per_atom": -0.26, "structure_is_by_analogy": true}, {"formula": "In2Te3", "space_group": "Cc", "share_of_atoms": 0.357, "formation_energy_eV_per_atom": -0.42, "structure_is_from": "our own calculations"}], "energy_above_that_mixture_meV_per_atom": 56}, "notes_on_the_results": {"notes": ["Through its 4 Te, In shares edges with 4 Sn, and corners with 4 Sn. Through its 6 Te, Sn shares edges with 2 In and 2 Sn, and corners with 2 In and 8 Sn (Sn–Te–Sn 133 to 139°).", "No moments survive from a start with parallel spins.", "It has no gap, as the valence and conduction bands overlap, by at least 0.60 eV.", "With spin–orbit coupling it has no gap, as the valence and conduction bands overlap by at least 0.44 eV. Without it there is none, as they overlap by at least 0.60 eV. The two overlaps come from different k-points, so a change in them needn't all be the coupling's."], "on_the_method": {"known_error": "On compounds with a large volume per atom in our tests, it missed measured formation enthalpies by 0.06 eV per atom and volumes by 1.7% on average. Its competing phases and elements may have used any of our builds. Put on one zero, their energies agreed within 0.13 meV per atom in nine of ten, but about one magnetic run in fifty ended in another state."}}, "run_times": {"relaxation_and_ground_state": ["The learned potential PET-MAD, first guess at the structure, which DFT may not use (14 atoms): 19 s on 4 vCPUs (AMD EPYC).", "r²SCAN+rVV10 single point, 3 runs (14 atoms): from 16 s (4×4×4 k-mesh, light settings) to 32 s (4×4×4 k-mesh, spin-polarised, light settings) on 4 vCPUs (AMD EPYC), summing to 72 s.", "r²SCAN+rVV10 single point (14 atoms, 192 k-points): 14 s on 16 vCPUs (AMD EPYC).", "r²SCAN+rVV10 relaxation (14 atoms, 5×5×5 k-mesh, 7 steps): 26 s on 16 vCPUs (AMD EPYC).", "r²SCAN+rVV10 single point with band energies, 4 runs (14 atoms, 5×5×5 k-mesh): from 15 s (bands at 35 k-points) to 49 s (bands at 164 k-points) on 16 vCPUs (AMD EPYC), summing to 1.8 min.", "r²SCAN+rVV10 single point with density of states (14 atoms, 45 k-points, 360-point k-mesh for the density of states): 14 s on 16 vCPUs (AMD EPYC).", "r²SCAN+rVV10+SOC single point with density of states (14 atoms, 45 k-points, 360-point k-mesh for the density of states): 49 s on 16 vCPUs (AMD EPYC).", "r²SCAN+rVV10+SOC single point with band energies (14 atoms, 45 k-points, bands at 10 k-points): 23 s on 16 vCPUs (AMD EPYC).", "Together these used 69 vCPU-minutes."]}}